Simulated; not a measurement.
{"formula": "Na5Al3F14", "space_group": "P4/mnc", "property": "relaxed structure and ground state", "method": {"name": "BLYP", "program": "dft", "in_general": "The crystal is relaxed with density functional theory in a plane-wave PAW code, using BLYP, a GGA functional, with spin. DFT starts from a learned potential's guess (PET-MAD or PET-OMat) where that lies near the starting structure, and from the starting structure too where the guess goes far. A few collinear magnetic orders are tried wherever a moment survives, and the relaxation keeps the starting symmetry unless such an order lowers it. All this is at 0 K, for perfectly ordered crystals, without zero-point energy, spin–orbit coupling, a Hubbard U or long-range dispersion forces."}, "structure": {"cell": {"a": 7.189, "c": 10.614}, "sites": [["Na", "2a", 0, 0, 0], ["Na", "8g", 0.2289, 0.7289, 0.25], ["Al", "2b", 0, 0, 0.5], ["Al", "4c", 0, 0.5, 0], ["F", "4e", 0, 0, 0.329], ["F", "8h", 0.2519, 0.5552, 0], ["F", "16i", 0.0298, 0.3199, 0.1201]], "relaxed_in": "BLYP", "starting_structure": "a measured one from the Crystallography Open Database", "before_relaxation": {"space_group": "P4/mnc", "cell": {"a": 7.014, "c": 10.402}, "sites": [["Na", "2a", 0, 0, 0], ["Na", "8g", 0.2232, 0.7232, 0.25], ["Al", "2b", 0, 0, 0.5], ["Al", "4c", 0, 0.5, 0], ["F", "4e", 0, 0, 0.3289], ["F", "8h", 0.2523, 0.5642, 0], ["F", "16i", 0.0364, 0.3206, 0.1198]]}}, "values": {"volume_Å3_per_atom": 12.47, "density_g_per_cm3": 2.8, "formation_energy_eV_per_atom": -3.382, "band_gap_eV": 6.5, "least_direct_gap_eV": 6.53, "magnetic_order": "none"}, "measured": ["Measured at an unlisted temperature: a = 7.014 Å and c = 10.402 Å (Jacoboni et al., Journal of Solid State Chemistry, 1981; COD 9012139). The relaxed volume is 7.2% larger. In the measured cell, the relaxed fractional coordinates put every atom within 0.07 Å of its measured place."], "notes_on_the_results": {"notes": ["Relaxed Na₅Al₃F₁₄: space group P4/mnc, 44 atoms in the primitive cell, 12.47 Å³ per atom, 2.80 g/cm³", "Neighbours: Na1 has 8 F at 2.64 Å [distorted NaF₈ cube]. Na2 has 8 F (4 at 2.31 to 2.34 and 4 at 2.68 to 2.94 Å). Al1 and Al2 have 6 F at 1.81 to 1.85 Å [AlF₆ octahedron]. F1 has 1 Al at 1.81 Å and 4 Na at 2.68 Å. F2 has 2 Al at 1.83 and 1.85 Å (155° apart) and 2 Na at 2.94 Å. F3 has 1 Al at 1.83 Å and 3 Na (1 at 2.31, 1 at 2.34 and 1 at 2.64 Å). The shortest Na–Al distance is 3.53 Å, Al–Al 3.59 Å and Na–Na 3.61 Å.", "Formation energy: −3.382 eV per atom, from bcc Na (space group Im-3m), fcc Al (space group Fm-3m) and F₂ molecules.", "Magnetism: no moments survive from a start with parallel spins.", "Band gap (BLYP): 6.50 eV, indirect, from M to Γ. The least direct gap is 6.53 eV, at Γ."]}, "run_times": {"this_calculation": ["The learned potential PET-MAD, first guess at the structure, which DFT may not use (44 atoms): 10 s on 4 vCPUs (Intel Xeon).", "BLYP single point, 2 runs (44 atoms): 17 s (72 k-points) and 27 s (36 k-points, spin-polarised) on 4 vCPUs (AMD EPYC).", "BLYP relaxation (44 atoms, 36 k-points, 7 steps): 11 s on 16 vCPUs (AMD EPYC).", "BLYP single point with band energies (44 atoms, 36 k-points, bands at 29 k-points): 23 s on 16 vCPUs (Intel Xeon).", "BLYP single point with band energies (44 atoms, 36 k-points, bands at 6 k-points): 12 s on 4 vCPUs (AMD EPYC).", "Together these used 13 vCPU-minutes."]}}